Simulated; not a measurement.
{"material": "amorphous SiO₂/largely crystalline HfO₂ with an oxide layer of 50% Nb and 50% Y", "family": "dipole layers between amorphous silica and largely crystalline hafnia", "design": {"dopant": "Nb", "codopant": "Y", "share": 50}, "added_cations_1e14_per_cm2": {"Nb": 3.63, "Y": 3.63}, "method": "Learned potentials made this structure. NEP89 quenched the two films, and PET-MAD relaxed them, and then, with every mass set to 25 u, melted the middle of the stack at 5000 K, held it at 3200 K for 4.5 ps, cooled it to 1400 K in 9 ps and then to 100 K, and relaxed it. r²SCAN at 500 eV (PAW, Γ point, dipole correction) then relaxed it for up to 12 steps, towards 0.12 eV/Å. Atoms tagged 0 stayed where the potentials put them, and those tagged 2 moved as one body. The undoped stacks' and crystalline oxides' values were calculated beforehand in the DFT code, with the same PAW files. A threshold shift is the vacuum step of a blank, which is the same stack with a layer of HfO₂, less this stack's.", "check_against_measurements": "This method missed its check: for six elements, differences between mean shifts were 0.32 V off, where 0.25 was allowed and predicting no change gives 0.44. That supports a large change's direction, and not its size. The other quantities are unchecked. No measured shift was compared for Nb. Measured with Y alone, in other stacks: −0.14 V for 0.1 nm of its oxide, and −0.22 V for 0.7 nm (Zheng et al., IEEE Transactions on Electron Devices, 2022).", "limits": "There is no silicon channel, gate metal or fixed charge, and the layer was put at the interface by hand. The potentials have no explicit long-range electrostatics. PET-MAD's energies favour large dipoles more than r²SCAN's do, so it probably exaggerates differences between layers. The slab's free faces can set its gap. The melt's height is fixed by an assumed volume for each oxide, which the added thickness mostly repeats.", "note": "This is one small glass. Its step scatters from glass to glass by 0.6 to 1.2 V, depending on the layer, so only the mean of many is a prediction. A state's shares are as the DFT code divides it among the atoms, and another division would give other shares.", "zero_of_the_shifts": "The blank only adds HfO₂ to HfO₂, which should shift nothing, yet its vacuum step lies 0.26 ± 0.05 V from that of the stack with no layer, for an unknown cause. So the zero of these shifts is unsure by about that much, and those from the blank were mostly more negative than the measured ones. This layer's mean shift is negative from the blank and positive from the stack with no layer, so the calculation doesn't show which way it moves a threshold.", "threshold_shift_of_all_cells_V": {"mean": -0.158, "standard_error": 0.061, "cells": 126, "mean_from_the_stack_with_no_layer": 0.104}, "r2SCAN": {"vacuum_step_hafnia_less_silica_eV": -1.313, "slab_gap_eV": 3.293, "highest_filled_state_shares": {"O": 0.93, "Si": 0.0, "Hf": 0.06, "Y": 0.0, "Nb": 0.0}, "lowest_empty_state_shares": {"O": 0.31, "Si": 0.01, "Hf": 0.04, "Y": 0.01, "Nb": 0.64}, "threshold_shift_V": -0.149, "largest_force_left_eV_per_angstrom": 0.715, "dopants": {"Nb": {"effective_coordination_number": 5.06, "oxygen_bond_angstrom": 1.932, "share_of_its_oxygens_on_Si": 0.15, "share_of_its_oxygens_on_Hf": 0.8}, "Y": {"effective_coordination_number": 5.06, "oxygen_bond_angstrom": 2.254, "share_of_its_oxygens_on_Si": 0.45, "share_of_its_oxygens_on_Hf": 0.7}}, "Si_O_Si_bridges": 41, "oxygens_on_one_Si": 14, "O_O_bonds": 0}, "structure_from_the_learned_potentials": {"cell_angstrom": [10.5, 10.5, 30.0], "elements": "O Si O O O O O O O O O O O Si Si Si O O Si Si O O O O Si Si O Si Si O Si O Si O O O O Si O Si Si O O O Si O O O O O Si O O O O O O O Si O Si O Si O O Si Si Si Si O O O Hf O O Hf Hf O O O O O O O O O O O O Hf O O O Hf O Hf O O O O O O Hf O Hf O O Hf Hf Hf O O Hf O O O Hf Hf O O O O Hf O Hf Hf O Hf O Hf O Hf O O Hf Hf O O O Hf O O O Hf O O Y O Y O O Y Nb Nb O Y O O O O O Nb O O O O O Nb", "tags": "011001110001000011001101111100011001001110000010100101100001111000110011111211222221112122211112112122211122112122221122112121221122211222111212111111111111111111111111", "positions_angstrom": [[9.02, 7.674, 6.318], [8.16, 7.699, 12.274], [3.498, 8.022, 10.907], [6.569, 7.898, 8.928], [5.704, 0.952, 7.97], [5.196, 8.92, 12.703], [7.333, 4.216, 11.814], [2.419, 1.461, 10.403], [7.184, 9.766, 6.38], [5.627, 4.313, 5.752], [6.888, 3.154, 7.637], [1.056, 1.594, 12.822], [9.786, 10.264, 6.278], [10.114, 6.482, 6.656], [3.222, 9.884, 6.598], [6.782, 3.162, 6.008], [9.226, 8.77, 19.0], [9.756, 4.209, 12.94], [4.653, 4.762, 7.018], [9.652, 3.538, 6.292], [5.664, 5.98, 10.598], [9.514, 7.15, 13.034], [3.261, 10.345, 8.15], [5.819, 2.254, 10.032], [6.239, 5.377, 11.989], [2.091, 7.878, 10.06], [1.688, 9.44, 9.886], [3.134, 5.486, 18.287], [9.175, 4.836, 8.914], [6.327, 1.685, 5.518], [5.993, 0.391, 6.446], [7.259, 10.3, 10.174], [0.573, 7.749, 12.659], [0.166, 2.249, 6.151], [3.303, 5.57, 6.593], [4.87, 0.34, 14.703], [5.41, 5.811, 7.984], [2.508, 6.942, 7.01], [4.729, 10.291, 10.444], [6.027, 0.741, 10.656], [7.707, 8.869, 9.571], [2.224, 7.022, 8.603], [3.272, 8.268, 6.518], [9.987, 6.098, 8.248], [8.67, 9.215, 6.808], [1.891, 0.118, 5.977], [7.008, 6.652, 12.719], [4.352, 3.371, 7.854], [0.313, 7.725, 16.668], [10.084, 5.055, 5.846], [0.534, 0.724, 6.68], [9.608, 4.288, 10.361], [1.067, 7.062, 6.299], [1.1, 7.181, 11.194], [8.885, 2.034, 11.69], [8.748, 9.251, 8.43], [8.274, 3.358, 5.437], [9.363, 3.619, 7.876], [5.638, 2.512, 8.443], [6.163, 0.922, 12.261], [4.076, 9.361, 11.616], [4.891, 4.908, 12.756], [8.888, 3.637, 11.703], [4.597, 10.316, 5.878], [0.81, 0.624, 8.31], [6.348, 6.304, 9.183], [2.479, 1.396, 12.078], [3.97, 3.925, 13.655], [2.168, 0.381, 9.2], [7.698, 5.417, 9.178], [7.927, 9.198, 12.852], [1.336, 7.204, 14.024], [8.182, 0.361, 16.259], [7.592, 2.254, 16.921], [1.887, 4.88, 19.159], [2.021, 0.754, 24.131], [1.992, 3.247, 20.311], [9.471, 6.308, 19.664], [3.77, 7.152, 24.562], [3.77, 9.96, 24.503], [7.269, 9.961, 24.511], [7.272, 1.903, 24.561], [3.771, 4.71, 24.508], [7.241, 3.449, 20.887], [6.991, 8.887, 15.313], [5.348, 6.376, 16.333], [9.011, 4.757, 22.555], [7.788, 7.289, 17.39], [9.02, 7.478, 22.747], [9.02, 0.756, 24.133], [5.519, 10.005, 22.549], [2.35, 1.557, 19.512], [5.922, 3.702, 18.506], [1.89, 10.291, 20.384], [5.964, 8.216, 18.948], [2.021, 6.004, 24.135], [3.879, 3.53, 20.923], [9.636, 9.627, 15.325], [9.01, 10.005, 22.549], [7.42, 8.735, 20.905], [7.268, 4.712, 24.516], [5.52, 4.756, 22.554], [5.522, 0.755, 24.135], [4.356, 5.818, 19.269], [5.548, 4.599, 20.342], [0.444, 8.726, 20.901], [3.77, 1.9, 24.561], [0.271, 3.341, 23.035], [9.156, 10.224, 20.453], [1.737, 6.146, 15.67], [2.018, 4.752, 22.553], [0.206, 0.834, 20.7], [3.772, 8.59, 23.032], [2.021, 2.226, 22.743], [5.521, 7.477, 22.75], [2.018, 10.001, 22.548], [5.486, 9.591, 20.431], [8.907, 4.493, 20.358], [0.268, 9.96, 24.501], [0.272, 7.152, 24.561], [3.475, 4.555, 17.012], [9.826, 2.404, 15.464], [0.271, 8.589, 23.031], [1.548, 9.446, 18.568], [7.271, 3.346, 23.038], [0.613, 9.866, 16.805], [7.272, 7.154, 24.563], [3.771, 3.341, 23.035], [0.115, 3.58, 20.934], [6.307, 1.616, 18.558], [0.272, 1.901, 24.56], [9.019, 6.007, 24.138], [5.523, 2.228, 22.749], [7.129, 5.912, 20.217], [5.884, 8.188, 16.895], [5.522, 6.006, 24.139], [9.021, 2.229, 22.747], [0.27, 4.711, 24.506], [4.633, 1.805, 17.199], [5.491, 4.413, 16.539], [3.66, 8.987, 20.864], [2.021, 7.475, 22.746], [0.16, 5.012, 15.826], [7.27, 8.595, 23.035], [4.117, 9.202, 16.883], [9.247, 3.855, 18.434], [0.726, 3.407, 14.084], [7.605, 0.783, 19.854], [8.992, 7.514, 15.44], [4.926, 0.728, 19.664], [7.725, 0.844, 14.35], [9.568, 0.454, 12.969], [3.892, 0.428, 16.276], [8.944, 3.633, 16.613], [2.628, 4.696, 14.301], [0.722, 7.439, 19.032], [0.373, 9.313, 12.587], [6.61, 10.383, 17.389], [9.728, 0.465, 17.562], [3.343, 2.671, 12.754], [4.921, 3.488, 14.885], [6.344, 10.166, 13.67], [8.4, 7.914, 10.699], [2.038, 0.538, 15.976], [3.095, 10.422, 12.402], [2.433, 6.769, 17.558], [7.616, 4.772, 16.028], [7.846, 7.478, 19.298]]}, "structure_after_r2SCAN": {"cell_angstrom": [10.5, 10.5, 30.0], "elements": "O Si O O O O O O O O O O O Si Si Si O O Si Si O O O O Si Si O Si Si O Si O Si O O O O Si O Si Si O O O Si O O O O O Si O O O O O O O Si O Si O Si O O Si Si Si Si O O O Hf O O Hf Hf O O O O O O O O O O O O Hf O O O Hf O Hf O O O O O O Hf O Hf O O Hf Hf Hf O O Hf O O O Hf Hf O O O O Hf O Hf Hf O Hf O Hf O Hf O O Hf Hf O O O Hf O O O Hf O O Y O Y O O Y Nb Nb O Y O O O O O Nb O O O O O Nb", "tags": "011001110001000011001101111100011001001110000010100101100001111000110011111211222221112122211112112122211122112122221122112121221122211222111212111111111111111111111111", "positions_angstrom": [[9.02, 7.674, 6.318], [8.211, 7.643, 12.228], [3.534, 8.051, 10.896], [6.569, 7.898, 8.928], [5.704, 0.952, 7.97], [5.254, 8.919, 12.7], [7.379, 4.194, 11.804], [2.433, 1.464, 10.386], [7.184, 9.766, 6.38], [5.627, 4.313, 5.752], [6.888, 3.154, 7.637], [1.034, 1.505, 12.754], [9.786, 10.264, 6.278], [10.114, 6.482, 6.656], [3.222, 9.884, 6.598], [6.782, 3.162, 6.008], [9.67, 8.677, 18.711], [9.821, 4.051, 12.919], [4.653, 4.762, 7.018], [9.652, 3.538, 6.292], [5.675, 5.963, 10.592], [9.597, 7.08, 12.932], [3.261, 10.345, 8.15], [5.853, 2.241, 10.039], [6.283, 5.352, 11.963], [2.144, 7.886, 10.026], [1.713, 9.44, 9.873], [3.543, 5.434, 18.121], [9.175, 4.836, 8.914], [6.327, 1.685, 5.518], [5.993, 0.391, 6.446], [7.297, 10.285, 10.203], [0.602, 7.754, 12.491], [0.166, 2.249, 6.151], [3.303, 5.57, 6.593], [5.032, 0.162, 14.906], [5.41, 5.811, 7.984], [2.508, 6.942, 7.01], [4.772, 10.325, 10.466], [6.088, 0.75, 10.72], [7.712, 8.86, 9.569], [2.224, 7.022, 8.603], [3.272, 8.268, 6.518], [9.987, 6.098, 8.248], [8.67, 9.215, 6.808], [1.891, 0.118, 5.977], [7.059, 6.614, 12.679], [4.352, 3.371, 7.854], [0.675, 7.738, 16.513], [10.084, 5.055, 5.846], [0.534, 0.724, 6.68], [9.65, 4.337, 10.36], [1.067, 7.062, 6.299], [1.141, 7.129, 11.082], [8.864, 2.02, 11.48], [8.748, 9.251, 8.43], [8.274, 3.358, 5.437], [9.363, 3.619, 7.876], [5.638, 2.512, 8.443], [6.258, 0.853, 12.33], [4.136, 9.373, 11.623], [4.932, 4.881, 12.711], [8.919, 3.61, 11.648], [4.597, 10.316, 5.878], [0.81, 0.624, 8.31], [6.348, 6.304, 9.183], [2.479, 1.359, 12.043], [4.018, 3.897, 13.593], [2.168, 0.381, 9.2], [7.698, 5.417, 9.178], [8.021, 9.122, 12.845], [1.453, 7.32, 13.823], [8.761, 0.743, 16.211], [8.066, 2.435, 17.091], [2.248, 5.108, 19.109], [2.474, 0.625, 23.903], [2.445, 3.298, 20.044], [9.929, 6.322, 19.655], [4.223, 7.024, 24.335], [4.223, 9.831, 24.275], [7.722, 9.833, 24.283], [7.725, 1.774, 24.334], [4.224, 4.582, 24.28], [7.698, 3.336, 20.644], [7.027, 8.53, 15.113], [5.441, 5.991, 16.328], [9.464, 4.628, 22.327], [8.158, 7.08, 17.167], [9.473, 7.349, 22.519], [9.473, 0.627, 23.905], [5.972, 9.876, 22.322], [2.746, 1.535, 19.348], [6.273, 3.631, 18.483], [2.349, 10.239, 20.209], [6.441, 8.101, 18.753], [2.474, 5.876, 23.908], [4.318, 3.448, 20.712], [9.979, 9.766, 15.3], [9.463, 9.877, 22.321], [7.91, 8.549, 20.684], [7.722, 4.584, 24.289], [5.973, 4.628, 22.326], [5.975, 0.626, 23.907], [4.732, 5.865, 19.132], [5.943, 4.622, 20.159], [0.846, 8.643, 20.691], [4.224, 1.772, 24.333], [0.725, 3.212, 22.807], [9.585, 10.107, 20.212], [1.837, 6.264, 15.447], [2.471, 4.624, 22.325], [0.612, 0.7, 20.516], [4.226, 8.462, 22.804], [2.475, 2.097, 22.516], [5.974, 7.349, 22.522], [2.471, 9.872, 22.32], [5.98, 9.506, 20.153], [9.34, 4.45, 20.19], [0.722, 9.831, 24.273], [0.725, 7.024, 24.333], [3.809, 4.089, 17.312], [10.034, 2.408, 15.456], [0.724, 8.461, 22.803], [2.037, 9.317, 18.44], [7.724, 3.217, 22.81], [0.992, 9.852, 16.799], [7.725, 7.025, 24.336], [4.225, 3.213, 22.807], [0.566, 3.473, 20.692], [6.795, 1.59, 18.514], [0.726, 1.772, 24.332], [9.472, 5.878, 23.91], [5.976, 2.099, 22.521], [7.589, 5.818, 20.013], [6.141, 7.728, 16.737], [5.975, 5.877, 23.911], [9.474, 2.101, 22.519], [0.723, 4.582, 24.278], [5.344, 1.906, 16.931], [5.685, 3.967, 16.462], [4.136, 8.945, 20.67], [2.474, 7.346, 22.518], [0.248, 5.097, 15.595], [7.723, 8.466, 22.807], [4.599, 8.999, 16.933], [9.672, 4.136, 18.203], [0.911, 3.336, 13.962], [7.747, 0.514, 19.958], [9.216, 7.741, 15.27], [5.196, 0.364, 18.944], [7.885, 0.72, 14.343], [9.522, 0.435, 12.722], [4.36, 0.32, 16.641], [9.262, 3.907, 16.421], [2.738, 4.725, 14.278], [1.195, 7.309, 18.907], [0.321, 9.295, 12.362], [7.278, 10.495, 17.225], [10.209, 0.495, 17.674], [3.228, 2.712, 12.708], [4.94, 3.303, 14.742], [6.43, 10.055, 13.775], [8.423, 7.874, 10.656], [2.543, 0.501, 16.21], [3.131, 10.419, 12.407], [2.858, 6.573, 17.178], [7.692, 4.604, 15.814], [8.314, 7.381, 19.085]]}, "run_times": ["melt and quench of 2 cells with the learned potential PET-MAD, 64 runs (168 atoms): 2,430 to 6,181 s each on 4 vCPUs (AMD EPYC, Intel Xeon).", "r²SCAN relaxation, 128 runs (168 atoms): 105 to 1,023 s each on 16 vCPUs (AMD EPYC, Intel Xeon).", "HSE06 single point, 4 runs (168 atoms): 433 to 1,474 s each on 16 vCPUs (AMD EPYC, Intel Xeon)."]}